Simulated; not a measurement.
{"formula": "CdS", "space_group": "P6_3mc", "property": "a dopant's or impurity's charge states, levels and formation energy", "of": {"defect": "Sr on Cd's site"}, "series": ["Guests on Cd's site in CdS (P6_3mc)", "Sr on Cd's site in different crystals"], "results": {"r²SCAN+rVV10": {"method": {"name": "r²SCAN+rVV10 supercell at one k-point, searched from several starting structures in PBEsol, corrected for its size, and set against HSE06's band edges, with the energies of the states that are stable or nearly so from a larger supercell of 96 atoms", "program": "VASP 6.6.1 for the supercells and the alignment of the band edges, and our DFT code for the host's permittivities, gap in HSE06 and competing phases, with our own scripts for the search, the relaxations and the size correction", "known_error": "As it's run here, against 16 measured levels of s and p elements on a site (12 in Si or Ge), this method was 0.09 eV off on average, or 7% of the gap (34% at worst), where guessing mid-gap is 31% off. That passed our mark. It gave no value for 2 more. The tests of the method as it's run here weren't blind: the calculation, and our rules for which values count, were refined after results on those cases had been seen, though nothing was fitted to them. Formation energies were checked only for 8 interstitial 3d metals in Si, and were 0.43 eV (16%) from measured ones on average, and mostly too low.", "formation_energies": "They are VASP's, all lowered by 0.01 eV, which is our DFT code's difference from it on single points at a charge of 0, each with its own elements. That is because VASP's PAW files here are lighter."}, "values": {"host_band_gap_in_HSE06_eV": 2.23, "stable_charges": [0], "further_charges_may_be_stable": true, "transition_levels": [], "formation_energy_with_fermi_level_at_valence_band_top_eV": {"0": 1.01}, "formation_energy_with_fermi_level_in_mid_gap_eV": null, "growth_for_these_energies": {"favours_the_defect": "most", "chemical_potentials_from_elements_at_0_K_eV": {"Sr": -4.94, "Cd": -1.57}, "in_equilibrium_with": ["solid SrS from the Materials Project"]}}, "bader_charges": {"method": "Bader's partition of r²SCAN+rVV10's density in our DFT code, on VASP's structures and spins, in units of e. They are usually much smaller than formal charges.", "by_the_cell's_charge": {"0": {"guest": 1.53, "atom_that_it_replaces": 0.94, "nearest_neighbours": [{"element": "S", "count": 4, "mean_charge": -1.07, "in_the_perfect_crystal": -0.94}]}}}, "second_code": {"method": "Our DFT code repeated the stable states in r²SCAN+rVV10 as single points on VASP's structures and spins, with its own PAW files and its own energies of the elements. It then searched each for a lower electronic state, with the spin free and the atoms held. The structures, the band edges, any change in a larger supercell and any hydrogen-like estimate are taken from the first calculation, so those aren't checked.", "search_by_charge": {"0": "It found no state more than 0.05 eV lower."}}}, "HSE06": {"method": {"name": "HSE06 supercell at one k-point, with the atoms relaxed from where r²SCAN+rVV10 left them after a search in PBEsol, and corrected for its size, with r²SCAN+rVV10's changes of energy in a larger supercell of 96 atoms", "program": "Our DFT code, after the semilocal runs in VASP 6.6.1, with our own scripts for the search, the relaxations and the size correction", "known_error": "As it's run here, against 18 measured levels of s and p elements on a site (13 in Si or Ge), this method was 0.08 eV off on average, or 9% of the gap (36% at worst), and mostly too high, where guessing mid-gap is 32% off. That passed our mark. The tests of the method as it's run here weren't blind: the calculation, and our rules for which values count, were refined after results on those cases had been seen, though nothing was fitted to them."}, "values": {"host_band_gap_eV": 2.23, "stable_charges": [0], "further_charges_may_be_stable": true, "transition_levels": []}}, "DD-RSH-CAM": {"method": {"name": "DD-RSH-CAM supercell at one k-point, with the atoms relaxed from where r²SCAN+rVV10 left them after a search in PBEsol, and corrected for its size, with r²SCAN+rVV10's changes of energy in a larger supercell of 96 atoms", "program": "Our DFT code, after the semilocal runs in VASP 6.6.1, with our own scripts for the search, the relaxations and the size correction", "known_error": "As it's run here, against 16 measured levels of s and p elements on a site (13 in Si or Ge), this method was 0.10 eV off on average, or 10% of the gap (42% at worst), and mostly too high, where guessing mid-gap is 31% off. That passed our mark. It gave no value for 2 more. The tests of the method as it's run here weren't blind: the calculation, and our rules for which values count, were refined after results on those cases had been seen, though nothing was fitted to them."}, "values": {"host_band_gap_eV": 2.81, "stable_charges": [0], "further_charges_may_be_stable": true, "transition_levels": []}}}, "agreement": "The functionals r²SCAN+rVV10, HSE06 and DD-RSH-CAM agree that this defect stays neutral, with no donor or acceptor level. Further charges may be stable in each. These results aren't independent: the hybrids start from r²SCAN+rVV10's structures and spins, or from each other's, and try no other charge, and r²SCAN+rVV10 takes HSE06's band edges.", "explaining_quantities": {"about": "These are for the first supercell, and the charges that came out stable, except those whose energy is only an estimate. Each functional relaxes from the last one's structure, and stops once it's predicted to gain under 8 meV more (16 in r²SCAN, after its first step), so distances may be a few hundredths of an Å off its own minimum, or still the last one's. One k-point can split bonds that should be equal, by as much as 6% for a soft centre in a narrow gap, and so a splitting of that size doesn't show a real distortion. A guest's move off its site may be false too. Orbitals are Kohn–Sham ones at the supercell's one k-point, which misses the band edges, and count from that functional's own valence-band top with no correction for the cell's charge, so they aren't transition levels. The nearest atoms needn't all be bonded.", "host_band_edges_on_r²SCAN+rVV10's_structure_with_the_mean_potentials_aligned": {"r²SCAN+rVV10": {"valence_band_top_eV": 0.0, "conduction_band_bottom_eV": 1.6}, "HSE06": {"valence_band_top_eV": -0.38, "conduction_band_bottom_eV": 1.85}}, "host_static_permittivity_in_r²SCAN_principal_values": [8.5, 8.5, 9.1], "r²SCAN+rVV10": {"moments_and_shares": "within VASP's atomic spheres", "nearest_atoms_of_the_replaced_atom_Å": {"S": [2.53, 2.53, 2.53, 2.54]}, "by_charge": {"0": {"no_atom_moved_in_this_functional": true, "nearest_atoms_Å": {"S": [2.79, 2.8, 2.8, 2.81]}, "guest_off_its_site_Å": 0.09, "largest_move_of_a_host_atom_Å": 0.31, "the_cell's_moment_μB": 0, "highest_filled_orbital": {"eV": -0.18, "percent_on_the_guest": 1}, "lowest_empty_orbital": {"eV": 2.57, "percent_on_the_guest": 1}}}}, "HSE06": {"moments_and_shares": "Hirshfeld's and Voronoi's, in our DFT code", "nearest_atoms_of_the_replaced_atom_Å": {"S": [2.53, 2.53, 2.53, 2.54]}, "by_charge": {"0": {"is_settled": false, "no_atom_moved_in_this_functional": true, "nearest_atoms_Å": {"S": [2.79, 2.8, 2.8, 2.81]}, "guest_off_its_site_Å": 0.09, "largest_move_of_a_host_atom_Å": 0.31, "the_cell's_moment_μB": 0, "highest_filled_orbital": {"eV": -0.2, "percent_on_the_guest": 1}, "lowest_empty_orbital": {"eV": 3.21, "percent_on_the_guest": 1}}}}, "DD-RSH-CAM": {"moments_and_shares": "Hirshfeld's and Voronoi's, in our DFT code", "nearest_atoms_of_the_replaced_atom_Å": {"S": [2.53, 2.53, 2.53, 2.54]}, "by_charge": {"0": {"is_settled": false, "nearest_atoms_Å": {"S": [2.76, 2.76, 2.76, 2.79]}, "guest_off_its_site_Å": 0.11, "largest_move_of_a_host_atom_Å": 0.29, "the_cell's_moment_μB": 0, "highest_filled_orbital": {"eV": -0.21, "percent_on_the_guest": 1}, "lowest_empty_orbital": {"eV": 3.83, "percent_on_the_guest": 1}}}}}, "structure": {"host": {"relaxed_in": "r²SCAN+rVV10", "relaxed_by": "our DFT code", "cell": {"a": 4.144, "c": 6.736}, "sites": [["Cd", "2b", "1/3", "2/3", 0], ["S", "2b", "1/3", "2/3", 0.3768]], "starting_structure": "a measured one from the Crystallography Open Database"}, "defect_in_r²SCAN+rVV10": {"supercell_vectors_Å": [[8.287, 0.0, -6.736], [-4.144, 7.177, -6.736], [4.144, 7.177, 6.736]], "the_16_nearest_atoms_from_the_guest_by_charge_Å": {"0": [["S", -2.3, -1.34, -0.84], ["S", 0.0, 2.67, -0.84], ["S", 2.32, -1.32, -0.83], ["S", 0.03, 0.01, 2.81], ["S", 0.02, 0.01, -4.02], ["Cd", -2.1, -1.22, -3.34], ["Cd", 0.02, 2.47, -3.34], ["Cd", 2.16, -1.21, -3.34], ["Cd", -2.09, 3.65, 0.12], ["Cd", -2.11, -3.65, 0.12], ["Cd", -4.22, -0.02, 0.06], ["Cd", 4.22, -0.01, 0.12], ["Cd", 2.12, -3.65, 0.06], ["Cd", 2.11, 3.66, 0.06], ["Cd", -2.07, -1.19, 3.51], ["Cd", 0.03, 2.43, 3.5]]}}}, "notes": {"on all the methods": ["Charges from +1 to −2 were calculated, in a supercell of 48 atoms whose images lie 10.7 Å apart. There, at one mean-value k-point, away from Γ, VASP relaxed 23 defect structures with PBEsol, and then, with r²SCAN+rVV10, the best at each charge that the defect held. A relaxation stops, often at its first step in the second functional, once it is predicted to gain under 4 meV more in the first or 8 meV in the second (16 after its first step), and that gain is counted. One that runs out of steps may have up to 50 meV left. The size correction (after Kumagai and Oba) uses a static permittivity of 8.5 to 9.1 by axis. Of the structures in PBEsol, 4 began from random distortions, at a charge of 0. Where PBEsol left other forms near the best there, the lowest few were relaxed in r²SCAN+rVV10 too. That stage found no clearly lower state that is counted. Since the first supercell's size can decide between close structures, two more of them, at a charge of 0, were relaxed in r²SCAN+rVV10 in a larger one too. No clearly lower state came of that.", "An electron that might trap itself beside it wasn't sought.", "Only the nearest neighbours are listed, so longer bonds may be left out.", "Every value leaves out spin–orbit coupling, which in r²SCAN+rVV10 hardly changes the host's gap.", "The host was relaxed with its symmetry kept. On a coarser k-mesh that both codes took, VASP's gap with the supercell's PAW files differs from our DFT code's in HSE06 by −0.007 eV (−0.3%), and in DD-RSH-CAM by +0.011 eV (+0.4%).", "DD-RSH-CAM's share of exact exchange comes from the electronic permittivity in r²SCAN, and wasn't made self-consistent. Fitted to the screening in the random-phase approximation on r²SCAN's bands, its inverse range is 1.25 Å⁻¹.", "The search can still miss a lower structure. In 91 settled defects of a random sample, twelve further random starting structures at each charge that they held lowered the least energy at some Fermi level by over 0.1 eV in 11, in r²SCAN's first supercell. The median of those falls was 0.4 eV (17% of the gap), and the largest 1.9 eV. Counting unstable charges too, 27 of 424 states fell by over 0.1 eV. This record's values include no such further random structures.", "To scale any error here, 0.1 eV is 4.5% of this crystal's gap in HSE06. The tests and other runs of ours that the methods' notes cite mostly used earlier builds of the programs."], "on r²SCAN+rVV10": ["Aligned by the mean electrostatic potential, HSE06's valence-band top lies 0.38 eV below r²SCAN+rVV10's, and its conduction-band bottom 0.26 eV above r²SCAN+rVV10's, whose gap is 1.60 eV with the supercell's settings. Unless it is said below, a deep level stays put while those edges move, so its depth changes by that edge's shift.", "With r²SCAN+rVV10, VASP also relaxed the states that are stable or nearly so in a larger supercell, of 96 atoms whose images lie 13.5 Å apart, and corrected them likewise. That changed their energies by −0.02 eV at 0. The results include those changes, while the structures are the first cell's. Any other charge takes the change of the nearest one that was repeated. Counting from the valence-band top, the first cell alone gave no level in the gap.", "The defect is neutral at every Fermi level, with no level in the gap.", "At a charge of 0, it has 4 S at 2.80 Å, where Cd had 4 S at 2.53 Å.", "The search stops at a charge of +1, though the defect may have more electrons to lose. So a level may be missing, and the formation energy too high where the Fermi level is low. Runs beyond it were made, but some didn't settle or moved atoms too far out for this cell.", "These numbers aren't settled, and are only for information. In mid-gap the formation energy came out at 1.01 eV.", "The chemical potentials rest on energies at 0 K in r²SCAN+rVV10, by our DFT code, of the elements, the host and any competing phases, each relaxed within its symmetry and searched for lower magnetic states in small cells. Those phases were picked from lists of known and predicted crystals by earlier calculations and learned potentials' estimates, so one may have been missed. Unmeasured cells that seem to be only the host with a little of the guest weren't counted.", "The formation energy depends only on the difference between the two chemical potentials, and other pairs may give the same."], "on HSE06": ["Our DFT code then relaxed the perfect cell and one of the defect's structures in HSE06, on the same lattice but without dispersion forces. The perfect cell's atoms hardly moved. The valence-band top and the gap of 2.23 eV are HSE06's by our DFT code for the crystal's own cell, whose atoms were relaxed likewise, but on a k-mesh and with its symmetry kept. That hardly changed the gap.", "At each structure's end our DFT code searched for a lower electronic state, with the net spin free. The atoms were held in that search, so it can miss a state that is lower only once they have moved. For the states that count it found none more than 0.03 eV lower.", "With r²SCAN+rVV10, VASP also relaxed the states that are stable or nearly so in a larger supercell, of 96 atoms whose images lie 13.5 Å apart, and corrected them likewise. That changed their energies by −0.02 eV at 0. HSE06 wasn't run in that cell, and its energies at those charges are given the same changes. Any other charge takes the change of the nearest one that was repeated.", "The defect is neutral at every Fermi level, with no level found in the gap. No positive state was found to be stable in the gap. No negative state was found to be stable in the gap.", "Counting from the valence-band top, the study from r²SCAN+rVV10's energies, in the same gap, has no level in the gap.", "At a charge of 0, it has 4 S at 2.80 Å, where Cd had 4 S at 2.53 Å.", "The defect's own relaxation in HSE06 gained 0.00 eV at 0.", "The search stops at a charge of +1, though the defect may have more electrons to lose. So a level may be missing where the Fermi level is low. Runs beyond it were made, but some didn't settle or moved atoms too far out for this cell."], "on DD-RSH-CAM": ["Our DFT code then relaxed the perfect cell and one of the defect's structures in DD-RSH-CAM, on the same lattice but without dispersion forces. The perfect cell's atoms hardly moved. The valence-band top and the gap of 2.81 eV are DD-RSH-CAM's by our DFT code for the crystal's own cell, whose atoms were relaxed likewise, but on a k-mesh and with its symmetry kept. That hardly changed the gap. DD-RSH-CAM's share of exact exchange falls from 100% at short range to 18% at long range, which is the inverse of the crystal's electronic permittivity, and is half way between at 0.4 Å.", "At each structure's end our DFT code searched for a lower electronic state, with the net spin free. The atoms were held in that search, so it can miss a state that is lower only once they have moved. For the states that count it found none more than 0.03 eV lower.", "With r²SCAN+rVV10, VASP also relaxed the states that are stable or nearly so in a larger supercell, of 96 atoms whose images lie 13.5 Å apart, and corrected them likewise. That changed their energies by −0.02 eV at 0. DD-RSH-CAM wasn't run in that cell, and its energies at those charges are given the same changes. Any other charge takes the change of the nearest one that was repeated.", "The defect is neutral at every Fermi level, with no level found in the gap. No positive state was found to be stable in the gap. No negative state was found to be stable in the gap.", "Counting from the valence-band top, the study from r²SCAN+rVV10's energies, in HSE06's gap of 2.2 eV, has no level in the gap.", "At a charge of 0, it has 4 S at 2.76 to 2.79 Å, where Cd had 4 S at 2.53 Å.", "The defect's own relaxation in DD-RSH-CAM gained 0.01 eV at 0.", "The search stops at a charge of +1, though the defect may have more electrons to lose. So a level may be missing where the Fermi level is low. Runs beyond it were made, but some didn't settle or moved atoms too far out for this cell."]}, "run_times": ["HSE06 single point, with a search for lower states, in our DFT code (48 atoms): 164 s on 8 vCPUs (AMD EPYC).", "HSE06 relaxation, with a search for lower states, in our DFT code, 2 runs (48 atoms): 53 to 122 s each on 8 vCPUs (AMD EPYC).", "HSE06 band edges of the host in our DFT code (4 atoms): 5 s on 16 vCPUs (AMD EPYC).", "HSE06 relaxation of the host's own cell in our DFT code (4 atoms): 7 s on 8 vCPUs (AMD EPYC).", "DD-RSH-CAM single point, with a search for lower states, in our DFT code (48 atoms): 169 s on 8 vCPUs (AMD EPYC).", "DD-RSH-CAM relaxation, with a search for lower states, in our DFT code, 2 runs (48 atoms): 79 to 219 s each on 8 vCPUs (AMD EPYC).", "DD-RSH-CAM band edges of the host in our DFT code (4 atoms): 6 s on 16 vCPUs (AMD EPYC).", "DD-RSH-CAM relaxation of the host's own cell in our DFT code (4 atoms): 24 s on 8 vCPUs (Intel Xeon).", "HSE06 single point of a reference in our DFT code, 2 runs (1 to 2 atoms): 14 to 17 s each on 8 vCPUs (AMD EPYC, Intel Xeon).", "r²SCAN+rVV10 single point, with a search for lower states, in our DFT code, 2 runs (48 atoms): 30 to 41 s each on 8 vCPUs (AMD EPYC).", "r²SCAN+rVV10 single point of a reference in our DFT code, 2 runs (1 to 2 atoms): 4 to 6 s each on 8 vCPUs (AMD EPYC, Intel Xeon)."]}